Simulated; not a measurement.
{"formula": "C7H13ClN2O", "space_group": "P-1", "property": "relaxed structure and formation energy", "method": {"name": "r²SCAN+rVV10", "program": "dft", "known_error": "On molecular and organic crystals with hydrogen in our tests, none with a Hubbard U, it put 14 formation energies 0.1 eV per atom below their measured enthalpies, and made volumes 5% too small, on average. Its competing phases and elements may have used any of our builds. Put on one zero, their energies agreed within 0.13 meV per atom in nine of ten, but about one magnetic run in fifty ended in another state."}, "notes": ["The hull is built from a list of measured and predicted phases of these elements, in the same method. Most of those were relaxed by a learned potential and then loosely by DFT, which in a few left the potential's cell as it was.", "The formation energy leaves out zero-point energy, which matters with so much hydrogen, and in our tests those of compounds rich in N–H bonds lay 0.06 to 0.19 eV per atom below their measured enthalpies.", "The cohesive energy is relative to free atoms, and not to free molecules.", "An organic compound can lie far above the hull and still keep, since its bonds change only over high barriers.", "The groups are judged by their atoms' distances, and leave out bonds to metals.", "A label such as C1 counts that element's sites, in the structure's order.", "The formation energy is relative to graphite, H₂ molecules, O₂ molecules, N₂ molecules and Cl₂ molecules.", "Our list of phases has no other structure of this formula, so none was compared.", "In a crystal of molecules, the gap in r²SCAN+rVV10 was typically 35 to 45% narrower than by G₀W₀ in our tests."], "structure": {"cell": {"a": 6.61, "b": 6.881, "c": 9.798, "alpha": 89.18, "beta": 87.59, "gamma": 73.1}, "sites": [["C", "2i", 0.0409, 0.142, 0.3334], ["C", "2i", 0.1126, 0.2414, 0.0942], ["C", "2i", 0.0871, 0.748, 0.9354], ["C", "2i", 0.1518, 0.7171, 0.0748], ["C", "2i", 0.1928, 0.2065, 0.2349], ["C", "2i", 0.2478, 0.767, 0.8274], ["C", "2i", 0.3322, 0.7513, 0.5793], ["H", "2i", 0.0436, -0.0156, 0.3177], ["H", "2i", 0.0746, 0.1641, 0.4391], ["H", "2i", 0.0364, 0.6978, 0.1529], ["H", "2i", 0.1795, 0.5764, 0.6864], ["H", "2i", 0.2217, 0.2611, 0.0126], ["H", "2i", 0.2225, 0.3455, 0.2719], ["H", "2i", 0.2768, 0.7141, 0.4827], ["H", "2i", 0.2703, 0.9186, 0.8254], ["H", "2i", 0.3454, 0.0886, 0.2338], ["H", "2i", 0.3407, 0.9069, 0.5784], ["H", "2i", 0.4002, 0.6554, 0.8438], ["H", "2i", 0.4861, 0.6456, 0.5992], ["H", "2i", 0.4998, 0.7034, 0.2652], ["O", "2i", 0.3614, 0.6829, 0.247], ["N", "2i", 0.1797, 0.729, 0.6897], ["N", "2i", 0.3383, 0.7161, 0.1069], ["Cl", "2i", 0.2289, 0.2781, 0.6539]], "relaxed_in": "r²SCAN+rVV10", "before_relaxation": {"source": "a measured one from the Crystallography Open Database", "space_group": "P-1", "cell": {"a": 6.843, "b": 6.997, "c": 9.837, "alpha": 89.72, "beta": 87.78, "gamma": 75.69}, "sites": [["C", "2i", 0.0284, 0.1613, 0.3342], ["C", "2i", 0.0938, 0.2492, 0.0938], ["C", "2i", 0.0966, 0.7457, 0.9326], ["C", "2i", 0.1622, 0.7253, 0.0724], ["C", "2i", 0.1728, 0.2246, 0.2337], ["C", "2i", 0.2515, 0.7597, 0.8236], ["C", "2i", 0.3269, 0.7491, 0.5771], ["H", "2i", 0.0281, 0.0204, 0.3207], ["H", "2i", 0.0615, 0.1776, 0.4306], ["H", "2i", 0.0752, 0.7106, 0.1407], ["H", "2i", 0.1754, 0.5984, 0.688], ["H", "2i", 0.1756, 0.2717, 0.0221], ["H", "2i", 0.1964, 0.3498, 0.2686], ["H", "2i", 0.2743, 0.7168, 0.4931], ["H", "2i", 0.2773, 0.8903, 0.8229], ["H", "2i", 0.2996, 0.1217, 0.2312], ["H", "2i", 0.3216, 0.8902, 0.5791], ["H", "2i", 0.3765, 0.6564, 0.8403], ["H", "2i", 0.4576, 0.6526, 0.5899], ["H", "2i", 0.486, 0.7197, 0.2538], ["O", "2i", 0.3658, 0.7037, 0.2406], ["N", "2i", 0.1821, 0.7197, 0.6871], ["N", "2i", 0.342, 0.7261, 0.0993], ["Cl", "2i", 0.2244, 0.2751, 0.6618]]}}, "values": {"formation_energy_eV_per_atom": -0.193, "energy_above_hull_meV_per_atom": 234, "cohesive_energy_eV_per_atom": 4.28, "band_gap_eV": 3.25, "gap_is_direct": false, "least_direct_gap_eV": 3.41, "density_g_per_cm3": 1.38, "volume_Å3_per_atom": 8.88, "magnetic_order": "none", "covalent_groups_of_non_metals_per_formula_unit": {"C7H13N2O": 1}, "dimensions_of_bonding": 0, "is_polar": false, "nearest_neighbours_Å": {"H–O": 0.99, "H–N": 1.05, "C–H": 1.09, "C–N": 1.28, "C–C": 1.34, "H–Cl": 2.01}, "neighbours": {"C1 and C6": "2 H at 1.09 to 1.10 Å (109 to 110° apart), 1 N at 1.49 to 1.50 Å and 1 C at 1.50 to 1.52 Å (N–C–C 109 to 110°)", "C2": "1 H at 1.09 Å and 2 C at 1.34 and 1.49 Å (C–C–C 123°)", "C3": "3 C (1 at 1.34, 1 at 1.44 and 1 at 1.50 Å)", "C4": "1 H at 1.09 Å, 1 N at 1.28 Å and 1 C at 1.44 Å (N–C–C 121°)", "C5": "2 H at 1.09 and 1.10 Å (106° apart) and 2 C at 1.49 and 1.52 Å (C–C–C 112°)", "C7": "3 H at 1.09 Å and 1 N at 1.48 Å", "H1, H2, H3, H5, H6, H7, H8, H9, H10, H11 and H12": "1 C at 1.09 to 1.10 Å", "H4": "1 N at 1.05 Å, facing 1 Cl at 2.01 Å (N–H···Cl 169°)", "H13": "1 O at 0.99 Å, facing 1 Cl at 2.03 Å (O–H···Cl 167°)", "O": "1 H at 0.99 Å and 1 N at 1.40 Å", "N1": "1 H at 1.05 Å and 3 C (1 at 1.48, 1 at 1.49 and 1 at 1.50 Å)", "N2": "1 C at 1.28 Å and 1 O at 1.40 Å (C–N–O 110°)", "Cl": "2 H at 2.01 and 2.03 Å (75° apart)"}, "lowest_mixture_of_other_formulas": [{"formula": "NH3·H2O", "space_group": "Pbca", "share_of_atoms": 0.292, "formation_energy_eV_per_atom": -0.675}, {"formula": "NH4Cl", "space_group": "P-43m", "share_of_atoms": 0.25, "formation_energy_eV_per_atom": -0.706, "structure_is_from": "the Materials Project"}, {"formula": "C", "share_of_atoms": 0.25}, {"formula": "CH4", "space_group": "I-43m", "share_of_atoms": 0.208, "formation_energy_eV_per_atom": -0.258, "structure_is_from": "the Materials Project"}], "energy_above_that_mixture_meV_per_atom": 234}, "measured": ["Measured at an unlisted temperature: a = 6.843 Å, b = 6.997 Å, c = 9.837 Å, α = 89.72°, β = 87.78° and γ = 75.69° (Kooijman et al., Acta Crystallographica B, 1993; COD 2100913). The relaxed volume is 6.6% smaller. In the measured cell, the relaxed fractional coordinates put every atom but H within 0.17 Å of its measured place, and every H within 0.35 Å. A measured place of H is often rough, above all where it was found with X-rays, which hardly see H and put it too near the atom that it is bonded to.", "Measured: volume 9.50 Å³/atom (diffraction)."], "notes_on_the_results": {"notes": ["DFT reaches this structure both by itself and after a learned potential has taken the relaxation's first steps. No distortion of lower symmetry was looked for, except any that an order of spins or orbitals brings, so the crystal may be unstable against one.", "Its volume ends 7% smaller than in the measured structure from which it began. The calculation leaves out thermal and zero-point expansion.", "The strongest bonds, judged by their lengths, form separate C₇H₁₃ON₂ groups and single Cl atoms, and the shortest contact between those is H–Cl at 2.01 Å. Between atoms other than H it is O–Cl at 3.00 Å.", "No moments survive from a start with parallel spins.", "The band gap is indirect, from the zone-boundary point k = (0.5, 0, 0.5) to the zone-boundary point k = (0, 0.5, 0). The least direct gap lies at a point near k = (0.53, 0.17, −0.35). Here k is in the reciprocal axes of the conventional cell."]}, "run_times": {"relaxation_and_ground_state": ["The learned potential PET-MAD, first guess at the structure, which DFT may not use (48 atoms): 22 s on 4 vCPUs (Intel Xeon).", "r²SCAN+rVV10 single point, 2 runs (48 atoms, 24 k-points, spin-polarised): 8 to 13 s each on 16 vCPUs (AMD EPYC).", "r²SCAN+rVV10 relaxation, 3 runs (48 atoms): from 18 s (100 k-points, 2 steps) to 29 s (24 k-points, 15 steps) on 16 vCPUs (AMD EPYC), summing to 67 s.", "r²SCAN+rVV10 single point with band energies, 2 runs (48 atoms, 24 k-points): 15 s (bands at 108 k-points) and 16 s (bands at 59 k-points) on 16 vCPUs (AMD EPYC).", "Together these used 33 vCPU-minutes."]}}